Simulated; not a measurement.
{"material": "AlN with Mg on 16.7% of the cation sites and Zr on 16.7% of the cation sites, as a (0001) film at -2% biaxial strain", "series": ["AlN with 8 Mg on cation sites and 8 X on cation sites, in a cell of 48 formula units, as a film at -2% strain: the element X changes", "AlN with n Mg on cation sites and n Zr on cation sites, in a cell of 48 formula units, as a film at -2% strain: the number n changes", "AlN with 8 Mg on cation sites and 8 Zr on cation sites, in a cell of 48 formula units, as a film: the strain changes", "AlN with 8 X on cation sites and 8 Zr on cation sites, in a cell of 48 formula units, as a film at -2% strain: the element X changes"], "method": "Plane-wave PAW DFT in our DFT code, with static nuclei, in a neutral periodic cell of 48 formula units, Al32Mg8Zr8N48. Structures were searched with the learned potential PET-MAD, which also proposed the steps, and relaxed on r²SCAN+rVV10's forces at the k-point (¼, ¼, ¼). Values in r²SCAN, PBEsol and LDA are each relaxed again in that functional, on its own lattice, and HSE06's are single points on the r²SCAN+rVV10 structures. Energies, gaps and charges are taken on four k-points that include Γ, after a search for lower electronic states, which also tries spin in the main method, and in the others if the gap is narrow. A gap is between the last filled and the first empty level there, a defect's included. The smooth cutoff is centred at 570 eV, or 510 eV in HSE06. The film is a bulk cell with no surfaces, whose plane is held at this strain from the same composition's stress-free wurtzite phase (positive is tensile). Its height is free. The cations are in one fixed quasi-random arrangement. Coordinations are Hoppe's effective ones, with their weighted bond lengths. The dopants' and vacancies' sites aren't searched again in the reversed state, so it can differ in energy. Uniform reversal is a climbing elastic band on which the columns of atoms along c are held in step. The atoms are otherwise free. A barrier is its top over the starting state. That top wasn't tested for a second unstable direction, so a lower way may lie beside it. The polarisation is half the charge that a reversal moves along c, by Berry phases. Those phases, and the images' and the reversed state's energies, are at (¼, ¼, ¼). The steepest slope is the field along c at which the band's own path would run downhill throughout. Nothing is relaxed in a field, so it only estimates the intrinsic coercive field. Real films switch by nuclei and moving walls, at lower fields. The free path holds no atoms, and its barrier depends on the cell's size. It was searched with PET-MAD, on which its way between the saddles rests. The other methods have only the saddle that is highest in the main one.", "known_errors": ["The checks against measurements give mean differences, for r²SCAN+rVV10 unless another method is named. Our marks were set beforehand. A value's is in brackets, and changes between compositions or stresses have to be within 50% of their size, with 80% going the right way.", "The polarisation, against the remanent one of AlScN, AlBN, AlYN, AlGdN, GaScN and ZnMgO films: 7% off on 15 values (mark 10%); the changes are 37% off; 6 of 6 go the right way. This met our marks.", "The steepest slope of a uniform reversal's energy against its polarisation, in stress-free cells, against alloy films' coercive fields: 4.0 times as large on 9 values (mark 50%). This missed our marks. In clamped AlScN it's 6 times. Films switch by nuclei and moving walls.", "That slope's relative changes, against those of coercive fields: the changes are 39% off; 12 of 14 go the right way. This met our marks.", "Barriers have no measured values. Other dopants weren't checked, nor the effects of vacancies.", "VASP's r²SCAN+rVV10 differs by 1% on 6 barriers (of 228 meV per formula unit on average).", "In undoped crystals, on 24 barriers (of 409 meV per formula unit on average), the differences from the RPA are 3% for r²SCAN+rVV10, 4% for r²SCAN, 8% for PBEsol, 4% for LDA and 2% for HSE06.", "The free path is searched twice, the second time harder, and the lower sound one is kept. ", "Our DFT code warns that the Berry phases' mesh is coarse, but 2×2×4 k-points changed 7 polarisations by 0.2% at most.", "Another quasi-random arrangement of the dopants changed 12 uniform barriers by 4% on average, and 19 meV per formula unit at most."], "starting_state": {"r²SCAN+rVV10": {"a_A": 3.178, "c_A": 5.137, "c_over_a": 1.616, "mean_u": 0.3817, "least_and_most_buckling_of_a_column_A": [0.4, 0.71], "volume_per_cation_site_A3": 22.47, "by_element": {"Al": {"coordination": 3.9, "bond_A": 1.888, "bader_charge_e": 2.5}, "Mg": {"coordination": 3.9, "bond_A": 2.043, "bader_charge_e": 1.69}, "Zr": {"coordination": 3.9, "bond_A": 2.048, "bader_charge_e": 2.27}, "N": {"coordination": 3.8, "bond_A": 1.927, "bader_charge_e": -2.32}}, "mean_stress_in_the_plane_GPa": -6.9}, "gap_eV": {"r²SCAN+rVV10": 2.44, "HSE06": 3.22}}, "uniform_reversal": {"by the layered hexagonal structure": {"motion": "Each buckled layer flattens, and buckles the other way.", "barrier_meV_per_formula_unit": {"r²SCAN+rVV10": 396.4, "r²SCAN": 400.9, "PBEsol": 357.4, "LDA": 362.2, "HSE06": 387.7}, "polarisation_uC_per_cm2": {"r²SCAN+rVV10": 126.9, "r²SCAN": 126.8, "PBEsol": 126.0, "LDA": 127.5}, "steepest_slope_as_a_field_there_and_back_MV_per_cm": {"r²SCAN+rVV10": [32.7, 32.1], "r²SCAN": [32.9, 32.3], "PBEsol": [29.8, 29.1], "LDA": [30.7, 29.9]}, "reversed_state's_energy_meV_per_formula_unit": {"r²SCAN+rVV10": -5.6, "r²SCAN": -5.3, "PBEsol": -5.3, "LDA": -5.8}, "r²SCAN+rVV10": {"anions'_mean_travel_against_the_cations_A": 1.213, "effective_charge_of_an_anion_over_that_travel_e": -2.93, "images": {"charge_switched_uC_per_cm2": [0.0, 6.6, 18.7, 39.2, 65.9, 95.0, 125.1, 155.9, 185.8, 213.1, 234.2, 246.7, 253.8], "energy_meV_per_formula_unit": [0.0, 15.5, 66.3, 158.3, 272.3, 362.7, 396.3, 361.3, 268.9, 154.1, 61.5, 10.1, -5.6], "largest_force_left_eV_per_A": 0.07}}, "top": {"r²SCAN+rVV10": {"a_A": 3.178, "c_A": 4.666, "c_over_a": 1.468, "mean_u": 0.4988, "least_and_most_buckling_of_a_column_A": [-0.02, 0.02], "volume_per_cation_site_A3": 20.41, "by_element": {"Al": {"coordination": 3.3, "bond_A": 1.804, "bader_charge_e": 2.52}, "Mg": {"coordination": 3.5, "bond_A": 1.946, "bader_charge_e": 1.69}, "Zr": {"coordination": 4.0, "bond_A": 2.014, "bader_charge_e": 2.27}, "N": {"coordination": 3.3, "bond_A": 1.847, "bader_charge_e": -2.34}}, "mean_stress_in_the_plane_GPa": -37.5}, "gap_eV": {"r²SCAN+rVV10": 1.1, "HSE06": 1.78}}}}, "lowest_free_path_found": {"search": "PET-MAD relaxed 10 paths, towards 1 reversed state. The one that was kept, by its r²SCAN+rVV10 top, began as the route by the layered hexagonal structure, taken by single columns. It has 22 high summits in PET-MAD, of which r²SCAN+rVV10 refined 1.", "barrier_meV_per_formula_unit": {"r²SCAN+rVV10": 70.9, "r²SCAN": 66.4, "PBEsol": 69.0, "LDA": 72.9, "HSE06": 65.9}, "r²SCAN+rVV10": {"barrier_eV_per_cell": 3.4, "barrier_over_the_lowest_uniform_one": 0.18, "columns_at_the_top": {"under a fifth of the way": 17, "on their way": 1, "over four fifths of the way": 6}}, "top": {"r²SCAN+rVV10": {"a_A": 3.178, "c_A": 5.262, "c_over_a": 1.656, "mean_u": 0.442, "least_and_most_buckling_of_a_column_A": [-0.76, 0.77], "volume_per_cation_site_A3": 23.01, "by_element": {"Al": {"coordination": 3.9, "bond_A": 1.882, "bader_charge_e": 2.5}, "Mg": {"coordination": 3.9, "bond_A": 2.043, "bader_charge_e": 1.69}, "Zr": {"coordination": 3.9, "bond_A": 2.046, "bader_charge_e": 2.27}, "N": {"coordination": 3.7, "bond_A": 1.922, "bader_charge_e": -2.33}}, "mean_stress_in_the_plane_GPa": -6.5}, "gap_eV": {"r²SCAN+rVV10": 2.42, "HSE06": 3.17}}}, "changes": {"from": "AlN with Mg on 16.7% of the cation sites and Zr on 16.7% of the cation sites, as a (0001) film at 0% biaxial strain", "the barrier to uniform reversal by the layered hexagonal structure, in meV per formula unit": {"r²SCAN+rVV10": 140.9, "r²SCAN": 137.8, "PBEsol": 138.3, "LDA": 143.7, "HSE06": 137.8, "methods_agree_on_the_sign": "yes"}, "the barrier on the lowest free path found, in meV per formula unit": {"r²SCAN+rVV10": 9.9, "r²SCAN": 7.7, "PBEsol": 8.9, "LDA": 11.6, "HSE06": 7.4, "methods_agree_on_the_sign": "yes"}, "the polarisation that reverses by the layered hexagonal structure, in μC/cm²": {"r²SCAN+rVV10": 12.0, "r²SCAN": 11.6, "PBEsol": 12.6, "LDA": 13.2, "methods_agree_on_the_sign": "yes"}}, "r²SCAN+rVV10_structure_at_the_top_by_the_layered_hexagonal_structure": {"cell_A": [[9.535, 0.0, 0.0], [0.0, 11.01, 0.0], [0.0, 0.0, 9.332]], "fractional_positions": {"Al": "0.9949 0.0180 0.9772; 0.1636 0.2464 0.9785; 0.9976 0.1637 0.2339; 0.9860 0.0042 0.4633; 0.1593 0.2454 0.4652; 0.9986 0.1671 0.7080; 0.1593 0.4111 0.7121; 0.0011 0.6778 0.2169; 0.1671 0.9345 0.2248; 0.9920 0.5012 0.4712; 0.9961 0.6688 0.7219; 0.1627 0.9332 0.7159; 0.3326 0.1680 0.2373; 0.5004 0.4010 0.2256; 0.5080 0.2421 0.4895; 0.3368 0.4948 0.9597; 0.5060 0.7438 0.9380; 0.4972 0.9253 0.2154; 0.5125 0.7530 0.5031; 0.5001 0.9177 0.7263; 0.8309 0.2438 0.9501; 0.6632 0.1542 0.2251; 0.6696 0.9913 0.4740; 0.8263 0.2437 0.4908; 0.6694 0.1543 0.7192; 0.8367 0.4122 0.7135; 0.6651 0.5005 0.9394; 0.8345 0.9245 0.1909; 0.6726 0.5024 0.5022; 0.8293 0.7574 0.4864; 0.6776 0.6699 0.7266; 0.8366 0.9221 0.7493", "Mg": "0.1629 0.4101 0.2283; 0.3373 0.0043 0.9645; 0.3429 0.0077 0.4768; 0.3262 0.1666 0.7083; 0.5043 0.4144 0.7190; 0.3337 0.6658 0.7196; 0.6597 0.9899 0.9688; 0.8306 0.7568 0.9561", "Zr": "0.0004 0.4948 0.9699; 0.1734 0.7685 0.9577; 0.1639 0.7616 0.4785; 0.5016 0.2473 0.9538; 0.3395 0.6637 0.2143; 0.3369 0.4857 0.4811; 0.8274 0.4056 0.2319; 0.6743 0.6703 0.2145", "N": "0.9966 0.0037 0.2204; 0.1602 0.2387 0.2302; 0.9913 0.1675 0.4722; 0.1443 0.4115 0.4716; 0.9960 0.0058 0.7190; 0.1523 0.2531 0.7126; 0.9966 0.1792 0.9690; 0.1804 0.4094 0.9677; 0.9980 0.5156 0.2142; 0.1606 0.7650 0.2187; 0.9862 0.6625 0.4761; 0.1552 0.9354 0.4620; 0.9969 0.5017 0.7267; 0.1566 0.7620 0.7164; 0.0020 0.6713 0.9622; 0.1543 0.9392 0.9771; 0.3355 0.0042 0.2256; 0.5048 0.2413 0.2195; 0.3347 0.1873 0.4612; 0.5248 0.4058 0.4731; 0.3334 0.9912 0.7149; 0.5115 0.2406 0.7225; 0.3223 0.1723 0.9832; 0.5029 0.4289 0.9682; 0.3426 0.4851 0.2295; 0.5041 0.7643 0.2216; 0.3492 0.6701 0.4625; 0.5096 0.9095 0.4752; 0.3219 0.4927 0.7075; 0.5130 0.7478 0.7187; 0.3458 0.6571 0.9752; 0.4921 0.8988 0.9650; 0.6666 0.9935 0.2238; 0.8281 0.2303 0.2260; 0.6681 0.1573 0.4734; 0.8324 0.4128 0.4736; 0.6696 0.9928 0.7174; 0.8302 0.2485 0.7135; 0.6796 0.1594 0.9685; 0.8160 0.4060 0.9701; 0.6518 0.4915 0.2217; 0.8484 0.7642 0.2249; 0.6716 0.6641 0.4698; 0.8343 0.9156 0.4698; 0.6819 0.5059 0.7186; 0.8366 0.7556 0.7174; 0.6652 0.6597 0.9696; 0.8449 0.9255 0.9690"}}, "run_times": ["one route's r²SCAN+rVV10 relaxations and elastic bands in our DFT code, with starts and steps from PET-MAD (96 atoms): 985 s on 8 vCPUs (AMD EPYC 9755).", "a search for paths with PET-MAD, and its r²SCAN+rVV10 saddles in our DFT code, 2 runs (96 atoms): 2,283 to 4,862 s each on 16 vCPUs (Intel Xeon 6975P-C).", "r²SCAN+rVV10 single points in our DFT code, with a search for lower electronic states and Bader charges (96 atoms): 588 s on 8 vCPUs (AMD EPYC 9755).", "the phases, bands and saddle relaxed again in r²SCAN, in our DFT code, with steps from PET-MAD (96 atoms): 433 s on 8 vCPUs (AMD EPYC 9755).", "r²SCAN single points in our DFT code, with a search for lower electronic states (96 atoms): 183 s on 8 vCPUs (AMD EPYC 9755).", "the phases, bands and saddle relaxed again in PBEsol, in our DFT code, with steps from PET-MAD (96 atoms): 449 s on 8 vCPUs (AMD EPYC 9755).", "PBEsol single points in our DFT code, with a search for lower electronic states (96 atoms): 56 s on 8 vCPUs (AMD EPYC 9755).", "the phases, bands and saddle relaxed again in LDA, in our DFT code, with steps from PET-MAD (96 atoms): 437 s on 8 vCPUs (AMD EPYC 9755).", "LDA single points in our DFT code, with a search for lower electronic states (96 atoms): 164 s on 8 vCPUs (AMD EPYC 9755).", "HSE06 single points in our DFT code, with a search for lower electronic states (96 atoms): 52 s on one H100.", "r²SCAN+rVV10 single points in our DFT code, with a search for lower electronic states and Berry phases (96 atoms): 500 s on 8 vCPUs (AMD EPYC 9755).", "r²SCAN single points in our DFT code, with a search for lower electronic states and Berry phases (96 atoms): 396 s on 8 vCPUs (AMD EPYC 9755).", "PBEsol single points in our DFT code, with a search for lower electronic states and Berry phases (96 atoms): 88 s on 8 vCPUs (AMD EPYC 9755).", "LDA single points in our DFT code, with a search for lower electronic states and Berry phases (96 atoms): 76 s on 8 vCPUs (AMD EPYC 9755)."]}